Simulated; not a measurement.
{"formula": "Ac2MnSnS6", "space_group": "P2_1/c", "property": "altermagnetism and spin splitting", "method": {"name": "r²SCAN", "program": "dft", "known_error": "Its classing of a given order agreed with a second analysis for all 137 antiferromagnets in our tests, and r²SCAN overstated the largest splitting by 40% in the one metal that we set against photoemission (Yang et al., arXiv:2405.12575)."}, "notes": ["The remaining notes are on the crystal's structure and ground state.", "r²SCAN can choose the wrong magnetic order, or give one to a crystal that really has none."], "caution": "The crystal's structure or ground state is in some doubt; see the notes after the results.", "values": {"is_altermagnet": true, "largest_spin_moment_within_a_sphere_μB": 4.21, "wave_type": "d", "mean_splitting_in_the_top_1_eV_of_filled_states_eV": 0.023, "mean_splitting_in_the_bottom_1_eV_of_empty_states_eV": 0.027, "largest_splitting_in_those_filled_states_eV": 0.121, "is_clearly_below_other_sorts_of_order": true, "best_other_order_less_best_altermagnet_meV_per_magnetic_atom": 8.2}, "structure": {"cell": {"a": 6.702, "b": 7.315, "c": 11.77, "beta": 124.5}, "sites": [["Mn", "2a", 0, 0, 0], ["Ac", "4e", 0.2195, 0.0929, 0.7506], ["Sn", "2d", 0.5, 0, 0.5], ["S", "4e", 0.1376, 0.1885, 0.451], ["S", "4e", 0.263, 0.6906, 0.4527], ["S", "4e", 0.3461, 0.0149, 0.2473]], "relaxed_in": "r²SCAN", "starting_structure": "a calculated one from the Alexandria database"}, "ground_state": {"method": "r²SCAN", "program": "dft", "energy_above_hull_meV_per_atom": 2, "magnetic_order": "antiferromagnetic"}, "notes_on_the_results": {"notes": ["In the calculated order, spins are parallel out to 6.70 Å, and opposed in all of the Mn–Mn pairs at 6.93 Å and in all at 6.95 Å. The real crystal's pattern can be another.", "It is an altermagnet, of d-wave type. No translation or inversion takes one spin's atoms to the other's, but a twofold screw rotation does. So the two spins' bands are split, with a sign that changes across two surfaces through Γ. Of the orders that were searched, the best that isn't an altermagnet lies 8.2 meV per Mn higher. That compares the best order of each sort on the structure and k-points of the search's rougher runs, and so leaves out what each gains by relaxing. An order that alternates from cell to cell is no altermagnet. For each of the 7 distinct ways to double the cell, the one that is most like this order was also run, with no atom moved from this order's own relaxed structure. The lowest of those, which alternates across the (1 1 −1) planes, lies 9.5 meV per Mn higher. The energy that is given for the best other order counts the lowest of the doubled cells too.", "The splittings leave out spin–orbit coupling, and are between each band and the same band of the other spin at its k-point. A mean splitting is over a mesh of 251 k-points that is skewed to keep off the planes where symmetry allows no splitting. The largest splitting found in the top 1 eV of the filled states is 0.12 eV, between −0.69 and −0.57 eV from the valence top, at a point near k = (0.36, 0.25, −0.19). Bands are paired in order of energy, which understates a splitting where they cross. Here k is in the reciprocal axes of the conventional cell.", "The remaining notes are on the crystal's structure and ground state.", "Without a U, the gap in r²SCAN of a compound with moments on an open d shell can be several times too narrow."]}, "run_times": {"this_property": ["r²SCAN single point with band energies (20 atoms, 90 k-points, bands at 125 k-points, spin-polarised): 73 s on 16 vCPUs (AMD EPYC).", "r²SCAN single point, 8 runs (spin-polarised): from 76 s (20 atoms, 64 k-points) to 5.5 min (40 atoms, 32 k-points) on 16 vCPUs (Intel Xeon), summing to 23 min.", "Together these used 6.4 vCPU-hours."]}}